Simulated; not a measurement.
{"property": "adsorption energy", "adsorbate": "imidazole", "adsorbate_name": "imidazole", "adsorbate_formula": "C3H4N2", "surface": "bare TiN(100)", "series": ["Adsorption of aromatic rings on bare TiN(100), changing the ring", "Adsorption of imidazole on the metals, nitrides and oxides that meet in selective deposition, changing the surface"], "definition": "The energy of the slab with one adsorbate, less those of the relaxed clean slab and the free adsorbate, so that a negative one means binding. It has no zero-point, thermal or spin–orbit term.", "method": "Plane-wave PAW DFT, with a dipole correction and Gaussian smearing of 0.2 eV, extrapolated to none. r²SCAN+rVV10 relaxed the slabs at a cutoff of 570 eV with a shifted 2×2 mesh, and their energies are single points with a Γ-centred 3×3 mesh. rev-vdW-DF2 and vdW-DF2 each relaxed the lowest structure and its references again, with no search of its own (so a looser form may be lower in it) and with the slab scaled to its own lattice, at 510 eV (570 for vdW-DF2). The free adsorbate is in a box, at Γ with 0.01 eV of smearing, relaxed from a conformer that the learned potential OrbMol chose. The DFT code's cutoffs are the middle of a smooth edge, and its single points have its search for lower electronic states. The slab's runs have no spin.", "slab": "The slab was cut from the bulk crystal, with 4 atomic layers. The lowest 2 are held at the bulk's places. Its cell has 52 Ti and 52 N, and one adsorbate on one side, which is 0.86 per nm².", "search": "The learned potential PET-MAD with D3 and another learned potential proposed poses from 240 starts and 48 further moves. DFT took a few steps in 10 trials, and went on to relax 4. The search was for the whole molecule, and didn't look for its reactions, whose products may lie much lower. Starts were put in contact, so a barrier may lie between the gas and a structure here.", "known_errors": "Against 5 measured energies of small molecules on RuO₂, IrO₂ and TiN, r²SCAN+rVV10 failed our check. It missed them by 0.47 eV on average (41% of their mean), mostly binding too strongly. The other methods' errors in the energies were 31% in rev-vdW-DF2, 17% in vdW-DF2 and 36% in RPBE. Against the RPA on its own structures, on Cu, Ru, Mo and TiN, r²SCAN+rVV10 bound molecules more strongly by 0.42 eV on average (44%, in 38 cases), and atoms and radicals by 0.45 eV (12%, in 17). rev-vdW-DF2 did so by 21% and 13%. In 70 random cases, two searches that were at least as thorough as this one differed by over 0.05 eV in five (by up to 1.2 eV, or about 50%), and in a sixth only one of them found a minimum with the molecule whole. So a lower structure is missed in a few per cent or more. In 25 cases, 1.3 to 2 times the area moved the energy by 0.02 eV on average (1%), and 0.19 at most. On ten metallic faces two more held layers moved CO's and O's energies by 0.06 eV on average (2%), and by 0.13 at most. ", "adsorption_energy_eV": {"r²SCAN+rVV10": -1.14, "rev-vdW-DF2": -1.03, "vdW-DF2": -0.96}, "agreement": "The 3 functionals agree on the sign. They span 0.18 eV, or 16% of r²SCAN+rVV10's value.", "log10_of_the_desorption_rate_per_s": {"about": "Only an estimate, which takes the binding energy for the barrier. Its prefactor of 1e16 per second is assumed, and could be off by two or three powers of ten. Each 0.1 eV of error in the energy is about another, and r²SCAN+rVV10 mostly binds too strongly, so the true rate is probably higher, and may lie outside the range. A reaction may come first.", "150 °C": {"r²SCAN+rVV10": 2, "range_over_the_functionals": [2, 5]}, "300 °C": {"r²SCAN+rVV10": 6, "range_over_the_functionals": [6, 8]}}, "in_r²SCAN+rVV10": {"geometry": {"about": "A bond here is a distance within 0.4 Å of the sum of two covalent radii, or 0.3 Å with H.", "binding": "1 of its N is bonded to 1 Ti of the surface.", "bonds_to_the_surface": {"adsorbate N (which had bonds to 2 C) to surface Ti (which had 5 N among its neighbours)": {"ang": [2.25], "bond_index_ICOBI": [0.32]}}, "height_of_its_lowest_N_over_the_outermost_N_and_Ti_ang": 2.27, "angles_free_and_adsorbed_deg": {"at its bonded N": [[105.4], [106.6]]}, "largest_move_in_the_slab_but_for_H_ang": {"Ti": 0.1}, "shortest_distance_to_its_periodic_images_ang": 6.7}, "parts_of_the_energy_eV": {"straining_the_slab": 0.09, "straining_the_adsorbate": 0.03, "joining_the_two_in_those_shapes": -1.26}, "rVV10's_term_within_the_whole_eV": -0.31, "bader_charges_e": {"net_on_the_adsorbate's_atoms": -0.01, "at_its_closest_bonds_before_and_after": {"adsorbate N (which had bonds to 2 C)": [-1.19, -1.28], "surface Ti (which had 5 N among its neighbours)": [1.84, 1.91]}}, "dipole_of_the_free_adsorbate_debye": 3.76, "work_function_clean_and_covered_eV": [2.78, 1.54], "d_band_centre_of_the_clean_site_from_the_fermi_level_eV": {"Ti": 0.83}, "structure": {"about": "In Å, from the slab's nearest atom, with z along the outward normal.", "cell_ang": [[10.77, 0.0, 0.0], [0.0, 10.77, 0.0], [0.0, 0.0, 27.0]], "adsorbate": ["C -1.06 -0.17 3.10", "C -0.63 -0.08 4.39", "N 0.72 0.16 4.31", "C 1.07 0.21 3.01", "N 0.01 0.01 2.25", "H -2.04 -0.35 2.71", "H -1.15 -0.16 5.33", "H 1.35 0.29 5.09", "H 2.07 0.38 2.64"], "nearest_atoms_of_the_slab": ["Ti 0.00 0.00 0.00", "N 2.09 0.42 0.05", "N -2.08 -0.42 0.05", "N -0.41 2.09 0.04", "N 0.42 -2.09 0.04", "Ti 2.49 -1.66 -0.11", "Ti 4.15 0.83 -0.11", "Ti -2.48 1.66 -0.10", "Ti 1.66 2.49 -0.11", "Ti -4.14 -0.83 -0.11", "Ti -1.65 -2.49 -0.10"]}}, "as_the_other_functionals_relaxed_it": {"rev-vdW-DF2": {"lattice_longer_by_percent": 0.1, "bond_from_its_N_to_Ti_ang": 2.26}, "vdW-DF2": {"lattice_longer_by_percent": 2.5, "bond_from_its_N_to_Ti_ang": 2.31}}, "orbital_levels_from_the_vacuum_eV": {"about": "An empty level within 1.2 eV of the vacuum is left out.", "r²SCAN+rVV10": {"free_adsorbate": {"highest_filled": -5.85}}}, "runs_below": "They are those on the slab with its adsorbate, and any that ran out of memory. The references' had like inputs, and are left out with their warnings. The first steps were stopped after six on purpose, which the DFT code can call a failure.", "run_times": ["relaxations with a learned potential, and not DFT (113 atoms): 39 s on one shared H100.", "search for poses with the learned potential PET-MAD-S 1.6.0 and D3 (113 atoms): 946 s on 16 vCPUs (AMD EPYC).", "r²SCAN+rVV10 first steps from several poses in the DFT code, 3 runs (113 atoms): 407 to 1,325 s each on 8 vCPUs (AMD EPYC, Intel Xeon).", "r²SCAN+rVV10 relaxation, 4 runs (113 atoms): 73 to 584 s each on 8 vCPUs (AMD EPYC).", "r²SCAN+rVV10 single point (113 atoms): 446 s on 16 vCPUs (AMD EPYC).", "run in the DFT code that needed more memory: 362 s on 8 vCPUs (AMD EPYC).", "rev-vdW-DF2 relaxation (113 atoms): 482 s on 8 vCPUs (AMD EPYC).", "rev-vdW-DF2 single point (113 atoms): 53 s on 16 vCPUs (AMD EPYC).", "vdW-DF2 relaxation (113 atoms): 587 s on 8 vCPUs (AMD EPYC).", "vdW-DF2 single point (113 atoms): 84 s on 16 vCPUs (AMD EPYC)."]}